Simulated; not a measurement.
{"formula": "NdFe2Ge2", "space_group": "I4/mmm", "property": "electric field gradients and quadrupole couplings", "method": {"name": "r²SCAN", "program": "our DFT code", "known_error": "In our tests on 74 crystals, none a known magnet or with a U, 83 quadrupole couplings lay typically 10% from the measured ones, but small ones can be far off, and in four salts with nearly degenerate d orbitals Fe's Mössbauer splittings were mostly 1.6 to 3 times too large."}, "notes": ["The gradients are for atoms at rest. Vzz is the tensor's principal value of largest size. A coupling is the size of eQVzz/h, for the isotope's tabulated quadrupole moment Q (Stone, IAEA, INDC(NDS)-0833, 2021).", "The gradients are those of the magnetic state, whose order, uneven filling of the orbitals or slight distortion can give a site a gradient or an asymmetry that the structure's symmetry forbids. Where it makes a site's atoms differ, the largest is given. An NQR line leaves out the hyperfine field of that order, which would split it.", "In our tests on five metals of lanthanides with 4f in the core, each relaxed in both codes, our DFT code's and VASP's gradients at atoms other than the lanthanide and Pt differed by up to a quarter, and small ones and their asymmetries by more.", "Any hyperfine field from the 4f moments of Nd is left out.", "The remaining notes are on the crystal's structure and ground state.", "Nd is calculated as trivalent, with its 4f electrons held in the core, so their moment and levels are left out. Its PAW file is pslibrary's, regenerated with an added f projector that was set by agreement with VASP.", "r²SCAN puts the magnetic metals Cr, Fe and Co too low in energy beside many of their compounds, so one that has been made can seem unstable, most of all where that element is among its competing phases.", "r²SCAN can give a metal moments that are too large, or that the real one lacks, and can choose the wrong order."], "caution": "Some of these results are doubtful; see the notes after them.", "values": {"sites": {"Nd": {"Vzz_1e21_V_per_m2": null}, "Fe": {"Vzz_1e21_V_per_m2": -0.65, "asymmetry": 0.0}, "Ge": {"Vzz_1e21_V_per_m2": 8.03, "asymmetry": 0.0, "Vzz_axis": "along c (towards a neighbouring Ge)", "isotope": "73Ge", "quadrupole_coupling_size_MHz": 38.1, "highest_NQR_line_MHz": 6.34}}}, "structure": {"cell": {"a": 4.008, "c": 10.932}, "sites": [["Nd", "2a", 0, 0, 0], ["Fe", "4d", 0, 0.5, 0.25], ["Ge", "4e", 0, 0, 0.3822]], "relaxed_in": "r²SCAN", "starting_structure": "a calculated one from the Materials Project"}, "ground_state": {"method": "r²SCAN", "program": "our DFT code", "energy_above_hull_meV_per_atom": 6, "magnetic_order_without_4f_moments": "ferromagnetic"}, "notes_on_the_results": {"notes": ["In 10²¹ V/m², Vzz comes out as −2.35 (asymmetry 0.00) at Nd. That isn't given as a value, since the 4f electrons are frozen as a round shell, which leaves out their own gradient.", "By Löwdin's projections, Ge's p orbital along the axis of Vzz holds 0.99 electrons, and the two across it 1.15 each on average. These counts move charge from anions to cations, so they compare only between sites with like neighbours, and to about 0.03 electron. In our tests an imbalance of under 0.2 electron followed the gradient poorly.", "At Fe, a coarser mesh of k-points may change the gradient by up to a quarter, or by 0.04 × 10²¹ V/m² where it is small."]}, "run_times": {"this_property": ["Our DFT code, r²SCAN single point with electric field gradients (5 atoms, 4,608 k-points, spin-polarised): 39 s on 16 vCPUs (AMD EPYC).", "Our DFT code, r²SCAN single point with electric field gradients (5 atoms, 2,048 k-points, spin-polarised): 71 s on 4 vCPUs (AMD EPYC).", "Our DFT code, r²SCAN single point (5 atoms, 1,152 k-points, spin-polarised): 40 s on 4 vCPUs (AMD EPYC).", "Together these used 18 vCPU-minutes."]}}